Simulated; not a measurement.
{"formula": "Cu2In2SeS3", "space_group": "C2", "property": "self-trapping of a carrier as a small polaron", "of": {"carrier": "electron"}, "method": {"name": "r²SCAN supercell at one k-point, searched from several distortions in PBEsol, with the carrier's self-interaction avoided by taking its energy from an orbital of the distorted, neutral cell and its forces from a run with a twentieth of it", "program": "VASP 6.6.1, with our DFT code for the permittivities", "known_error": "In 34 cases in oxides and halides, of which only three were free holes, it agreed with measurement on whether a carrier traps itself."}, "notes": ["A starting distortion around a single atom was calculated for In and Cu, and for no other element.", "Only a few of the crystal's bonds and sites were distorted, so a trap elsewhere isn't ruled out.", "The remaining notes are on the crystal's structure and ground state.", "r²SCAN puts Cu's and Ag's filled d levels too high, so such a compound's gap is typically 0.6 to 1.1 eV too narrow, and can close."], "structure": {"cell": {"a": 12.565, "b": 5.593, "c": 5.586, "beta": 116.28}, "sites": [["Cu", "4c", 0.1324, 0, 0.3984], ["In", "4c", 0.1263, 0.4805, 0.8717], ["Se", "2a", 0, 0.7727, 0], ["S", "2b", 0, 0.2086, 0.5], ["S", "4c", 0.25, 0.7368, 0.7243]], "relaxed_in": "r²SCAN", "starting_structure": "a calculated one from the Open Quantum Materials Database"}, "values": {"trapping_energy_eV": 0.0}, "ground_state": {"method": "r²SCAN", "program": "our DFT code", "energy_above_hull_meV_per_atom": 3, "magnetic_order": "none"}, "notes_on_the_results": {"notes": ["The supercell has 48 atoms, and its images lie 10.5 Å apart. In that cell, at one mean-value k-point, away from Γ, VASP relaxed three starting distortions with PBEsol, in which none bound the electron, and then the likeliest of them with r²SCAN. In r²SCAN, at that k-point, the undistorted cell's lowest empty orbital is 42% on S, 27% on In, 17% on Cu and 15% on Se, counting only what lies within spheres about the atoms, which would miss much of it if it is s-like.", "No self-trapped electron was found. From the likeliest starting structure it spread too far to count as localised in both functionals, even when the forces that it exerts on the atoms were artificially increased. So the trapping energy is given as 0. A large polaron, wider than the cell, isn't ruled out."]}, "run_times": {"this_property": ["Our DFT code, r²SCAN single point (8 atoms, 48 k-points): 8 s on 4 vCPUs (AMD EPYC).", "Our DFT code, r²SCAN DFPT permittivity and Born charges with their ground state (8 atoms, 48 k-points): 1.9 min on 16 vCPUs (AMD EPYC).", "Our DFT code, r²SCAN DFPT Γ-point phonons with their ground state (8 atoms, 48 k-points): 12 min on 16 vCPUs (AMD EPYC).", "pydefect, finite-size charge corrections: 2 s on 4 vCPUs (AMD EPYC)."]}}